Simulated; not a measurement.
{"formula": "Bi3FeO7", "space_group": "P2_1", "property": "band gap", "method": {"name": "HSE06, without phonons or spin–orbit coupling", "program": "dft", "known_error": "In our tests on 44 magnetic insulators of 3d metals, HSE06 missed the measured gap, mostly an edge of absorption, by 0.7 eV on average, and was usually too wide."}, "notes": ["Spin–orbit coupling, which is left out, may narrow or close this gap.", "In our tests on 266 insulators with bismuth, it took 0.45 eV off the gap in the median, and up to 1.7.", "HSE06 with spin–orbit coupling isn't set up here for magnets.", "Coordinates of k are in the reciprocal axes of the conventional cell.", "The remaining notes are on the crystal's structure and ground state.", "The ground state's two gaps alone don't show whether spin–orbit coupling has inverted the bands.", "r²SCAN+U can choose the wrong magnetic order, or give one to a crystal that really has none."], "values": {"band_gap_eV": 1.45, "gap_type": "indirect, but nearly direct", "valence_top_at": "zone-boundary point k = (0.5, 0.5, 0)", "conduction_bottom_at": "zone-boundary point k = (0, 0, 0.5)", "least_direct_gap_eV": 1.48, "least_direct_gap_at": "zone-boundary point k = (0.5, 0.5, 0)", "band_gap_with_spin_orbit_eV": null, "sizes_of_the_largest_moments_within_atomic_spheres_μB": {"Fe": 3.95, "O": 0.16}}, "structure": {"cell": {"a": 6.353, "b": 7.566, "c": 6.684, "beta": 107.32}, "sites": [["Bi", "2a", 0.0104, 0, 0.4937], ["Bi", "2a", 0.4434, 0.7397, 0.4329], ["Bi", "2a", 0.4516, 0.483, 0.9815], ["Fe", "2a", 0.0138, 0.2511, 0.0164], ["O", "2a", 0.053, 0.289, 0.3079], ["O", "2a", 0.0828, 0.6962, 0.3111], ["O", "2a", 0.109, 0.5007, 0.9503], ["O", "2a", 0.3124, 0.82, 0.091], ["O", "2a", 0.3423, 0.2085, 0.0362], ["O", "2a", 0.3482, 0.4967, 0.6494], ["O", "2a", 0.4248, 0.0099, 0.6942]], "relaxed_in": "r²SCAN+U (U = 2.5 eV on Fe)", "starting_structure": "a calculated one from the Alexandria database"}, "ground_state": {"method": "r²SCAN+U", "program": "dft", "energy_above_hull_meV_per_atom": 63, "band_gap_eV": 0.8, "band_gap_with_spin_orbit_eV": 0.81, "magnetic_order": "antiferromagnetic"}, "notes_on_the_results": {"notes": ["The remaining notes are on the crystal's structure and ground state.", "The crystal's relaxation began in space group C222_1 with 22 atoms in the primitive cell, and didn't keep that symmetry."]}, "run_times": {"this_property": ["HSE06 single point with band energies (22 atoms, 24 k-points, bands at 3 k-points, spin-polarised): 7.7 min on 16 vCPUs (AMD EPYC)."]}}